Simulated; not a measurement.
{"formula": "Ca3AcTi4O12", "space_group": "Pm", "property": "plasma frequency and Fermi velocity", "method": {"name": "r²SCAN+U (U = 1.4 eV on Ti)", "program": "The DFT code and BoltzTraP2 26.3.1", "known_error": "In our tests on 28 metals, its plasma frequencies missed the measured ones by 13% in the median and were mostly too high, most of all in the magnets Fe and FeSn, at 1.7 and 2.6 times the measured."}, "notes": ["BoltzTraP2 interpolated the bands from 256 irreducible k-points. The sums over the Fermi surface are at 300 K, without spin–orbit coupling. The plasma frequency is Drude's, unscreened. All electrons are taken to have one mean free path λ, which isn't calculated. Correlations that make electrons heavier are left out.", "These figures depend on the U, and this method can leave a real Mott insulator metallic.", "These are the figures of the magnetic order that is given, and can change much with that order.", "The remaining notes are on the crystal's structure and ground state.", "r²SCAN+U can choose the wrong magnetic order, or give one to a crystal that really has none."], "caution": "The crystal's structure or ground state is in some doubt; see the notes after the results.", "structure": {"cell": {"a": 5.464, "b": 7.781, "c": 5.497, "beta": 90.12}, "sites": [["Ca", "1a", 0, 0, 0], ["Ca", "1a", 0.4892, 0, 0.5081], ["Ca", "1b", 0.4984, 0.5, 0.5718], ["Ac", "1b", 0.9903, 0.5, 0.0591], ["Ti", "2c", 0.4951, 0.2422, 0.0397], ["Ti", "2c", 0.9931, 0.243, 0.538], ["O", "1a", 0.5662, 0, 0.0727], ["O", "1a", 0.9237, 0, 0.5413], ["O", "1b", 0.063, 0.5, 0.5456], ["O", "1b", 0.449, 0.5, 0.0117], ["O", "2c", 0.2049, 0.2165, 0.251], ["O", "2c", 0.2772, 0.2084, 0.7576], ["O", "2c", 0.7052, 0.2907, 0.3282], ["O", "2c", 0.7777, 0.2677, 0.8234]], "relaxed_in": "r²SCAN+U (U = 1.4 eV on Ti)", "starting_structure": "a guess, made by putting other elements into another crystal's structure, and relaxing or resizing it with learned potentials"}, "values": {"plasma_frequency_eV": 1.9, "rms_fermi_velocity_1e5_m_per_s": 3.28, "resistivity_times_mean_free_path_1e-16_ohm_m2": 45.6, "lowest_plasma_frequency_eV": 1.66, "highest_plasma_frequency_eV": 2.03, "resistivity_times_mean_free_path_along_best_axis_1e-16_ohm_m2": 41.3, "resistivity_times_mean_free_path_along_worst_axis_1e-16_ohm_m2": 54.3, "spin_polarisation_of_current_percent": 100}, "ground_state": {"method": "r²SCAN+U", "program": "dft", "energy_above_hull_meV_per_atom": 5, "magnetic_order": "ferromagnetic", "kind_of_order_is_decided_in_this_method": false}, "notes_on_the_results": {"notes": ["The plasma frequency is 2.03 eV at 8° from [10−1], 1.98 along b and 1.66 at 8° from [101], with a root mean square of 1.90.", "The resistivity times λ is 41.3 × 10⁻¹⁶ Ω m² at 10° from [10−1], 43.3 along b and 54.3 at 10° from [101], with a harmonic mean of 45.6.", "The mean plasma frequency is 1.90 eV for the majority spin and 0.03 eV for the minority spin, which add in squares. In these sums the two spins have 0.15 and 0.00 states per eV and atom. With one relaxation time, the current's spin polarisation is 100%, in favour of the majority spin.", "The remaining notes are on the crystal's structure and ground state.", "The magnetic order is undecided, since the lowest states are too close to rank with confidence.", "The ground state's Fermi level lies about 0.7 eV above a gap of about 2.7 eV, with 1 electron between them for every 20 atoms.", "The crystal comes out as a metal with its U, which suits insulators: a U favours moments, and an order of charges or orbitals that would open a gap can be missed."]}, "run_times": {"this_property": ["r²SCAN+U single point with band energies, 3 runs (20 atoms, 400 k-points, spin-polarised): from 3.9 min (bands at 96 k-points) to 5.1 min (bands at 320 k-points) on 16 vCPUs (Intel Xeon), summing to 13 min.", "BoltzTraP2, band interpolation and Boltzmann transport, 2 runs (20 atoms, 9 bands): 4 s (96 irreducible k-points) and 4 s (256 irreducible k-points) on 4 vCPUs (Intel Xeon).", "Together these used 3.6 vCPU-hours."]}}